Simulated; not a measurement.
{"material": "Si₀.₂₅Ge₀.₇₅/Ge₀.₈₇₅Sn₀.₁₂₅ on Ge(001)", "family": "junctions of silicon, germanium and tin", "design": {"substrate": "Ge", "face": "001", "first": "Si0.25Ge0.75", "second": "Ge0.875Sn0.125"}, "junction": "Si₀.₂₅Ge₀.₇₅/Ge₀.₈₇₅Sn₀.₁₂₅ on Ge(001)", "substrate": "Ge", "face": "001", "method": "VASP 6.6.1, with our DFT code for larger cells. Each layer is strained to the substrate's lattice and relaxed in r²SCAN+rVV10. Its band edges are HSE06's, plus the shift that spin–orbit coupling gives the valence edge in r²SCAN. A superlattice of the two, relaxed in r²SCAN, lines them up. An alloy's conduction edge is the centre of its lowest unfolded valley. An alloy's valence edge comes from the centre of its cell's three top levels, split again by the standard three-band formula, with its parents' calculated splitting under this strain and the cell's own strength of spin–orbit coupling. For both layers, our DFT code then relaxed the small cell and several random ones of 256 atoms in r²SCAN+rVV10, under the same strain, and calculated their levels in HSE06. The random cells' mean edges take the place of the small cell's. They are lined up with that cell by the mean potential at their atoms. The two programs' energies are matched at the small cell's highest filled and lowest empty levels, and our DFT code's unfolded weights are scaled to match VASP's in the small cell. The superlattice, the spin–orbit shift and the structures that are shown are the small cell's. In each random cell, the top levels that the strain leaves within 0.1 eV of the highest are averaged and split again, and a valley's centre leaves out levels over 1 eV above its median.", "check_against_measurements": {"summary": "Against 19 measured junctions on (001), the barrier for holes missed by 0.10 eV on average, which passed narrowly. Most were measured by only one laboratory each, 17 have pure silicon as one side, and only three differ in tin, by up to 10%. The four barriers for electrons all join silicon to alloys with at most 35% germanium, so those in germanium-rich or tin alloys are unchecked, as are junctions of germanium with its tin alloys, the (110) face and the gaps.", "properties": {"barrier for holes": {"bar": "met", "least_change_taken_as_resolved": "0.2 eV"}, "barrier for electrons": {"bar": "missed, with only four measured junctions against the six needed, though those were 0.05 eV off on average", "least_change_taken_as_resolved": "0.2 eV"}}}, "limits": "The atoms are at rest and the interfaces abrupt. Each layer is taken as coherent and uniform, whether or not it could be grown so. This method's gaps are mostly too small, by up to about 0.3 eV in cubic III–V compounds, 0.5 in cubic II–VI ones and 0.9 in ZnO, so it can close a narrow gap that is really open. The random cells' standard errors are only from the scatter between them, and their edges aren't known to have converged with their size. A widely spread valley's centre is only a rough stand-in for a band edge, since real states lie below it. It depends a little on how the two programs' energies are matched, and on how far up its levels are counted. Alloys of very unlike anions can have partly localised states above their valence edge. The check against measurements was made without the larger cells, so it doesn't test that step.", "definition": "A barrier is the step in energy that a carrier meets in passing from the first layer into the second, as the mean of the superlattice's two interfaces. For electrons it is the second layer's conduction edge less the first's, and for holes the first layer's valence edge less the second's.", "barriers_eV": {"HSE06": {"electrons": 0.028, "holes": -0.302}, "HSE06 with spin–orbit coupling": {"electrons": 0.028, "holes": -0.373}}, "alignment_as_calculated": "of type II, with electrons in the first layer and holes in the second, whose edges lie 0.43 eV apart, though its smaller barrier is near enough to zero for the method's error to change the type", "first_layer": {"material": "Si0.25Ge0.75", "cell": "one special quasirandom structure of 32 atoms, and 4 random cells of 256 for its edges", "unstrained_a_by_Vegards_law_A": 5.596, "mean_strain_in_plane_percent": 0.96, "strain_along_growth_axis_percent": -0.87, "mean_tensile_stress_in_plane_GPa": 1.6, "mean_bond_lengths_A": {"Ge–Ge": 2.451, "Si–Ge": 2.413, "Si–Si": 2.377}, "band_gap_eV": {"HSE06": 0.854, "HSE06 with spin–orbit coupling": 0.806}, "standard_errors_of_the_random_cells_mean_eV": {"valence_edge": 0.001, "conduction_edge": 0.003, "gap": 0.003}, "HSE06_valleys_above_conduction_edge_eV": {"Δ": [0.16, 0.16, 0.0], "L": [0.13, 0.13, 0.13, 0.13], "X": [0.32, 0.32, 0.18], "Γ": [0.61]}, "splitting_of_top_two_valence_bands_from_its_parents_under_this_strain_eV": 0.097, "small_cells_own_highest_level_above_the_valence_edge_eV": -0.001, "structure_before_relaxing": {"cell_A": [[7.99, 0.0, 0.0], [0.0, 7.99, 0.0], [0.0, 0.0, 11.091]], "symbols": ["Ge", "Ge", "Ge", "Ge", "Si", "Ge", "Ge", "Ge", "Ge", "Ge", "Ge", "Ge", "Si", "Si", "Ge", "Ge", "Ge", "Ge", "Ge", "Si", "Ge", "Ge", "Ge", "Ge", "Ge", "Ge", "Si", "Ge", "Si", "Ge", "Si", "Si"], "positions_A": [[0.0, 0.0, 0.693], [1.998, 0.0, 2.08], [1.998, 1.998, 3.466], [0.0, 1.998, 4.852], [0.0, 0.0, 6.239], [1.998, 0.0, 7.625], [1.998, 1.998, 9.012], [0.0, 1.998, 10.398], [0.0, 3.995, 0.693], [1.998, 3.995, 2.08], [1.998, 5.993, 3.466], [0.0, 5.993, 4.852], [0.0, 3.995, 6.239], [1.998, 3.995, 7.625], [1.998, 5.993, 9.012], [0.0, 5.993, 10.398], [3.995, 0.0, 0.693], [5.993, 0.0, 2.08], [5.993, 1.998, 3.466], [3.995, 1.998, 4.852], [3.995, 0.0, 6.239], [5.993, 0.0, 7.625], [5.993, 1.998, 9.012], [3.995, 1.998, 10.398], [3.995, 3.995, 0.693], [5.993, 3.995, 2.08], [5.993, 5.993, 3.466], [3.995, 5.993, 4.852], [3.995, 3.995, 6.239], [5.993, 3.995, 7.625], [5.993, 5.993, 9.012], [3.995, 5.993, 10.398]]}, "structure_after_relaxing": {"cell_A": [[7.99, 0.0, 0.0], [0.0, 7.99, 0.0], [0.0, 0.0, 11.094]], "symbols": ["Ge", "Ge", "Ge", "Ge", "Si", "Ge", "Ge", "Ge", "Ge", "Ge", "Ge", "Ge", "Si", "Si", "Ge", "Ge", "Ge", "Ge", "Ge", "Si", "Ge", "Ge", "Ge", "Ge", "Ge", "Ge", "Si", "Ge", "Si", "Ge", "Si", "Si"], "positions_A": [[-0.004, -0.005, 0.695], [2.007, -0.004, 2.086], [2.025, 2.002, 3.501], [-0.0, 2.002, 4.911], [-0.008, -0.012, 6.247], [1.978, -0.006, 7.598], [1.993, 2.027, 8.973], [-0.001, 2.006, 10.397], [-0.008, 4.001, 0.701], [2.003, 4.001, 2.079], [1.994, 5.99, 3.486], [-0.024, 5.988, 4.883], [0.017, 4.006, 6.267], [2.003, 4.0, 7.579], [2.024, 5.962, 8.988], [-0.023, 5.984, 10.367], [4.001, -0.035, 0.664], [5.984, -0.027, 2.116], [5.966, 2.007, 3.509], [3.996, 2.028, 4.887], [4.003, 0.02, 6.219], [6.013, -0.028, 7.628], [5.997, 2.002, 8.996], [3.996, 2.001, 10.387], [4.006, 4.03, 0.669], [5.988, 4.023, 2.111], [5.995, 5.985, 3.493], [4.017, 5.962, 4.861], [3.976, 3.977, 6.241], [5.985, 4.021, 7.605], [5.967, 5.987, 9.01], [4.018, 5.989, 10.359]]}}, "second_layer": {"material": "Ge0.875Sn0.125", "cell": "one special quasirandom structure of 32 atoms, and 4 random cells of 256 for its edges", "unstrained_a_by_Vegards_law_A": 5.761, "mean_strain_in_plane_percent": -1.93, "strain_along_growth_axis_percent": 1.65, "mean_tensile_stress_in_plane_GPa": -2.8, "mean_bond_lengths_A": {"Ge–Ge": 2.447, "Ge–Sn": 2.571, "Sn–Sn": 2.697}, "band_gap_eV": {"HSE06": 0.58, "HSE06 with spin–orbit coupling": 0.461}, "standard_errors_of_the_random_cells_mean_eV": {"valence_edge": 0.002, "conduction_edge": 0.005, "gap": 0.006}, "HSE06_valleys_above_conduction_edge_eV": {"Γ": [0.0], "L": [0.01, 0.01, 0.01, 0.01], "Δ": [0.17, 0.17, 0.5], "X": [0.35, 0.35, 0.64]}, "splitting_of_top_two_valence_bands_from_its_parents_under_this_strain_eV": 0.136, "small_cells_own_highest_level_above_the_valence_edge_eV": 0.048, "structure_before_relaxing": {"cell_A": [[7.99, 0.0, 0.0], [0.0, 7.99, 0.0], [0.0, 0.0, 11.735]], "symbols": ["Ge", "Ge", "Ge", "Ge", "Ge", "Ge", "Ge", "Ge", "Ge", "Ge", "Ge", "Ge", "Ge", "Ge", "Ge", "Ge", "Ge", "Ge", "Ge", "Sn", "Ge", "Sn", "Ge", "Sn", "Ge", "Ge", "Ge", "Ge", "Ge", "Ge", "Sn", "Ge"], "positions_A": [[0.0, 0.0, 0.733], [1.998, 0.0, 2.2], [1.998, 1.998, 3.667], [0.0, 1.998, 5.134], [0.0, 0.0, 6.601], [1.998, 0.0, 8.068], [1.998, 1.998, 9.534], [0.0, 1.998, 11.001], [0.0, 3.995, 0.733], [1.998, 3.995, 2.2], [1.998, 5.993, 3.667], [0.0, 5.993, 5.134], [0.0, 3.995, 6.601], [1.998, 3.995, 8.068], [1.998, 5.993, 9.534], [0.0, 5.993, 11.001], [3.995, 0.0, 0.733], [5.993, 0.0, 2.2], [5.993, 1.998, 3.667], [3.995, 1.998, 5.134], [3.995, 0.0, 6.601], [5.993, 0.0, 8.068], [5.993, 1.998, 9.534], [3.995, 1.998, 11.001], [3.995, 3.995, 0.733], [5.993, 3.995, 2.2], [5.993, 5.993, 3.667], [3.995, 5.993, 5.134], [3.995, 3.995, 6.601], [5.993, 3.995, 8.068], [5.993, 5.993, 9.534], [3.995, 5.993, 11.001]]}, "structure_after_relaxing": {"cell_A": [[7.99, 0.0, 0.0], [0.0, 7.99, 0.0], [0.0, 0.0, 11.712]], "symbols": ["Ge", "Ge", "Ge", "Ge", "Ge", "Ge", "Ge", "Ge", "Ge", "Ge", "Ge", "Ge", "Ge", "Ge", "Ge", "Ge", "Ge", "Ge", "Ge", "Sn", "Ge", "Sn", "Ge", "Sn", "Ge", "Ge", "Ge", "Ge", "Ge", "Ge", "Sn", "Ge"], "positions_A": [[0.02, 0.006, 0.732], [1.967, -0.015, 2.223], [1.915, 2.012, 3.563], [0.033, 2.015, 5.069], [0.098, -0.003, 6.455], [1.953, -0.037, 8.044], [1.918, 1.993, 9.43], [0.024, 2.018, 10.984], [0.035, 3.998, 0.75], [1.966, 4.008, 2.219], [1.982, 5.972, 3.661], [0.018, 5.975, 5.095], [0.021, 4.0, 6.54], [1.968, 4.025, 8.056], [1.974, 5.991, 9.549], [0.099, 5.985, 11.084], [3.979, -0.062, 0.837], [6.026, -0.032, 2.197], [6.079, 1.995, 3.583], [3.969, 2.009, 5.083], [3.879, -0.085, 6.565], [6.019, 0.05, 7.967], [6.087, 2.092, 9.501], [3.985, 2.011, 10.991], [3.965, 4.057, 0.856], [6.026, 4.023, 2.197], [6.011, 5.99, 3.683], [3.978, 5.966, 5.108], [3.983, 4.06, 6.649], [6.031, 3.966, 7.98], [5.994, 5.922, 9.635], [3.88, 5.98, 11.099]]}}, "superlattice_before_relaxing": {"cell_A": [[7.99, 0.0, 0.0], [0.0, 7.99, 0.0], [0.0, 0.0, 34.209]], "symbols": ["Ge", "Ge", "Ge", "Ge", "Si", "Ge", "Ge", "Ge", "Ge", "Ge", "Ge", "Ge", "Si", "Si", "Ge", "Ge", "Ge", "Ge", "Ge", "Si", "Ge", "Ge", "Ge", "Ge", "Ge", "Ge", "Si", "Ge", "Si", "Ge", "Si", "Si", "Ge", "Ge", "Ge", "Ge", "Ge", "Ge", "Ge", "Ge", "Ge", "Ge", "Ge", "Si", "Ge", "Ge", "Si", "Ge", "Ge", "Ge", "Ge", "Ge", "Ge", "Ge", "Ge", "Ge", "Ge", "Ge", "Ge", "Ge", "Ge", "Ge", "Ge", "Ge", "Ge", "Ge", "Ge", "Sn", "Ge", "Sn", "Ge", "Sn", "Ge", "Ge", "Ge", "Ge", "Ge", "Ge", "Sn", "Ge", "Ge", "Ge", "Ge", "Ge", "Ge", "Ge", "Ge", "Ge", "Ge", "Ge", "Ge", "Sn", "Ge", "Ge", "Ge", "Ge"], "positions_A": [[7.986, 7.985, 0.695], [2.007, 7.986, 2.086], [2.025, 2.002, 3.501], [7.99, 2.002, 4.911], [7.983, 7.978, 6.247], [1.978, 7.985, 7.598], [1.993, 2.027, 8.973], [7.99, 2.006, 10.397], [7.982, 4.001, 0.701], [2.003, 4.001, 2.079], [1.994, 5.99, 3.486], [7.967, 5.988, 4.883], [0.017, 4.006, 6.267], [2.003, 4.0, 7.579], [2.024, 5.962, 8.988], [7.967, 5.984, 10.367], [4.001, 7.955, 0.664], [5.984, 7.964, 2.116], [5.966, 2.007, 3.509], [3.996, 2.028, 4.887], [4.003, 0.02, 6.219], [6.013, 7.963, 7.628], [5.997, 2.002, 8.996], [3.996, 2.001, 10.387], [4.006, 4.03, 0.669], [5.988, 4.023, 2.111], [5.995, 5.985, 3.493], [4.017, 5.962, 4.861], [3.976, 3.977, 6.241], [5.985, 4.021, 7.605], [5.967, 5.987, 9.01], [4.018, 5.989, 10.359], [7.986, 7.985, 11.79], [2.007, 7.986, 13.18], [2.025, 2.002, 14.595], [7.99, 2.002, 16.006], [7.982, 4.001, 11.796], [2.003, 4.001, 13.174], [1.994, 5.99, 14.58], [7.967, 5.988, 15.977], [4.001, 7.955, 11.758], [5.984, 7.964, 13.21], [5.966, 2.007, 14.603], [3.996, 2.028, 15.982], [4.006, 4.03, 11.764], [5.988, 4.023, 13.205], [5.995, 5.985, 14.587], [4.017, 5.962, 15.955], [0.02, 0.006, 17.374], [1.967, 7.975, 18.864], [1.915, 2.012, 20.205], [0.033, 2.015, 21.711], [0.098, 7.987, 23.097], [1.953, 7.953, 24.686], [1.918, 1.993, 26.071], [0.024, 2.018, 27.626], [0.035, 3.998, 17.392], [1.966, 4.008, 18.86], [1.982, 5.972, 20.303], [0.018, 5.975, 21.737], [0.021, 4.0, 23.182], [1.968, 4.025, 24.697], [1.974, 5.991, 26.191], [0.099, 5.985, 27.726], [3.979, 7.928, 17.478], [6.026, 7.958, 18.838], [6.079, 1.995, 20.225], [3.969, 2.009, 21.725], [3.879, 7.906, 23.207], [6.019, 0.05, 24.609], [6.087, 2.092, 26.143], [3.985, 2.011, 27.633], [3.965, 4.057, 17.498], [6.026, 4.023, 18.838], [6.011, 5.99, 20.324], [3.978, 5.966, 21.75], [3.983, 4.06, 23.29], [6.031, 3.966, 24.621], [5.994, 5.922, 26.277], [3.88, 5.98, 27.741], [0.02, 0.006, 29.086], [1.967, 7.975, 30.576], [1.915, 2.012, 31.917], [0.033, 2.015, 33.422], [0.035, 3.998, 29.103], [1.966, 4.008, 30.572], [1.982, 5.972, 32.015], [0.018, 5.975, 33.448], [3.979, 7.928, 29.19], [6.026, 7.958, 30.55], [6.079, 1.995, 31.936], [3.969, 2.009, 33.437], [3.965, 4.057, 29.209], [6.026, 4.023, 30.55], [6.011, 5.99, 32.036], [3.978, 5.966, 33.461]]}, "superlattice_after_relaxing": {"cell_A": [[7.99, 0.0, 0.0], [0.0, 7.99, 0.0], [0.0, 0.0, 34.209]], "symbols": ["Ge", "Ge", "Ge", "Ge", "Si", "Ge", "Ge", "Ge", "Ge", "Ge", "Ge", "Ge", "Si", "Si", "Ge", "Ge", "Ge", "Ge", "Ge", "Si", "Ge", "Ge", "Ge", "Ge", "Ge", "Ge", "Si", "Ge", "Si", "Ge", "Si", "Si", "Ge", "Ge", "Ge", "Ge", "Ge", "Ge", "Ge", "Ge", "Ge", "Ge", "Ge", "Si", "Ge", "Ge", "Si", "Ge", "Ge", "Ge", "Ge", "Ge", "Ge", "Ge", "Ge", "Ge", "Ge", "Ge", "Ge", "Ge", "Ge", "Ge", "Ge", "Ge", "Ge", "Ge", "Ge", "Sn", "Ge", "Sn", "Ge", "Sn", "Ge", "Ge", "Ge", "Ge", "Ge", "Ge", "Sn", "Ge", "Ge", "Ge", "Ge", "Ge", "Ge", "Ge", "Ge", "Ge", "Ge", "Ge", "Ge", "Sn", "Ge", "Ge", "Ge", "Ge"], "positions_A": [[7.971, 8.001, 0.67], [1.986, 7.985, 2.09], [2.022, 2.005, 3.505], [7.99, 2.004, 4.925], [7.984, 7.984, 6.27], [1.982, 7.987, 7.615], [1.996, 2.031, 8.988], [7.994, 2.01, 10.418], [7.978, 3.989, 0.642], [1.979, 4.004, 2.076], [1.965, 5.989, 3.496], [7.97, 5.986, 4.927], [0.019, 4.0, 6.293], [2.007, 3.998, 7.592], [2.025, 5.958, 9.003], [7.969, 5.978, 10.389], [4.016, 7.898, 0.735], [6.007, 7.95, 2.147], [5.97, 2.014, 3.512], [3.997, 2.031, 4.89], [4.004, 0.019, 6.224], [6.012, 7.963, 7.646], [5.996, 2.003, 9.017], [3.994, 2.002, 10.404], [4.009, 4.092, 0.719], [6.015, 4.039, 2.113], [6.023, 5.98, 3.522], [4.014, 5.959, 4.854], [3.976, 3.979, 6.247], [5.983, 4.02, 7.62], [5.968, 5.984, 9.028], [4.017, 5.985, 10.374], [7.992, 7.984, 11.806], [2.013, 7.982, 13.202], [2.035, 1.992, 14.631], [7.987, 1.988, 16.019], [7.984, 3.999, 11.836], [2.017, 3.999, 13.212], [2.012, 5.994, 14.619], [7.951, 5.998, 15.958], [3.996, 7.954, 11.766], [5.979, 7.964, 13.208], [5.959, 1.984, 14.628], [4.003, 1.988, 16.03], [4.006, 4.028, 11.782], [5.976, 4.017, 13.239], [5.981, 6.001, 14.593], [4.037, 5.999, 16.01], [-0.009, -0.034, 17.413], [1.989, 7.96, 18.824], [1.912, 2.024, 20.139], [0.056, 2.018, 21.694], [0.105, 7.977, 23.064], [1.948, 7.949, 24.67], [1.914, 1.993, 26.049], [0.029, 2.022, 27.61], [-0.024, 4.024, 17.388], [1.986, 4.022, 18.766], [2.017, 5.96, 20.26], [0.025, 5.969, 21.681], [0.028, 4.008, 23.157], [1.965, 4.028, 24.683], [1.972, 5.989, 26.175], [0.106, 5.98, 27.715], [4.008, 8.013, 17.426], [6.007, 7.977, 18.859], [6.083, 1.994, 20.253], [3.946, 2.013, 21.703], [3.87, 7.911, 23.191], [6.021, 0.05, 24.584], [6.09, 2.094, 26.126], [3.981, 2.017, 27.614], [4.019, 3.968, 17.401], [6.005, 3.998, 18.853], [5.978, 5.986, 20.309], [3.974, 5.96, 21.752], [3.979, 4.054, 23.283], [6.035, 3.968, 24.602], [5.992, 5.921, 26.268], [3.87, 5.975, 27.732], [0.024, 0.01, 29.061], [1.962, 7.991, 30.564], [1.913, 1.985, 31.974], [-0.031, 1.99, 33.421], [0.05, 3.994, 29.101], [1.96, 4.0, 30.619], [1.97, 6.01, 32.025], [-0.007, 6.004, 33.461], [3.971, 7.931, 29.169], [6.027, 7.957, 30.509], [6.075, 1.996, 31.875], [4.025, 1.994, 33.438], [3.945, 4.055, 29.212], [6.028, 4.032, 30.517], [6.021, 5.998, 31.999], [4.002, 6.002, 33.42]]}, "run_times": ["r²SCAN+rVV10 relaxation of the 32-atom cell in our DFT code, 2 runs (32 atoms): 19 s each on 16 vCPUs (AMD EPYC).", "HSE06 levels of the 32-atom cell in our DFT code, 2 runs (32 atoms): 29 to 31 s each on 16 vCPUs (AMD EPYC, Intel Xeon).", "r²SCAN+rVV10 relaxation of a random cell of 256 atoms in our DFT code, 8 runs (256 atoms): 120 to 317 s each on 32 vCPUs (AMD EPYC).", "HSE06 levels of a random cell of 256 atoms in our DFT code, 8 runs (256 atoms): 19 to 32 s each on one H200."]}